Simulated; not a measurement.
{"formula": "Ru2Al3", "space_group": "I4/mmm", "property": "core-level shift in X-ray photoemission", "of": {"line": "Al 2p", "reference": "aluminium, in space group 225"}, "method": {"name": "r²SCAN without spin–orbit coupling, with a core electron lifted to the Fermi level on one atom in a supercell of 45 atoms, and the valence electrons relaxed (ΔSCF). Our own script subtracts the reference crystal's result", "program": "VASP 6.6.1", "known_error": "In our tests on 43 lines of metals it missed the measured shifts by 0.3 eV on average, and Pd's and Pt's in intermetallics were about 0.6 too high."}, "notes": ["The sites of Al are numbered as the structure lists them, and a value without a site is the mean over its atoms.", "A positive shift is a higher binding energy than the reference's. The initial-state part is from the level's depth in the ground state, and the screening part is positive where the hole is screened less well than in the reference. Satellites, vibrations and surfaces are left out.", "The level's depth is from the crystal's own cell, and the screening part from two runs of the supercell with the same settings, with the hole and without. There the hole's atom is a species of its own, and the others may have softer PAW files.", "The reference was calculated at its measured structure."], "values": {"binding_energy_from_the_fermi_level_eV": 71.97, "binding_energy_shift_eV": -0.73, "initial_state_part_eV": -1.17, "screening_part_eV": 0.43, "binding_energy_from_the_fermi_level_by_site_eV": {"Al1": 72.12, "Al2": 71.89}, "binding_energy_shift_by_site_eV": {"Al1": -0.58, "Al2": -0.81}, "initial_state_part_by_site_eV": {"Al1": -1.1, "Al2": -1.2}, "screening_part_by_site_eV": {"Al1": 0.53, "Al2": 0.39}, "counted_from": "the Fermi level", "reference_counted_from": "the Fermi level"}, "structure": {"cell": {"a": 3.076, "c": 14.285}, "sites": [["Ru", "4e", 0, 0, 0.3942], ["Al", "2a", 0, 0, 0], ["Al", "4e", 0, 0, 0.1938]], "relaxed_in": "r²SCAN", "starting_structure": "a calculated one from the Materials Project"}, "ground_state": {"method": "r²SCAN", "program": "our DFT code", "energy_above_hull_meV_per_atom": 0, "magnetic_order": "none"}, "run_times": {"this_property": ["VASP, r²SCAN ground state with its core levels, 2 runs: 12 s (1 atom, 23×23×23 k-mesh) and 37 s (5 atoms, 1,600 k-points) on 16 vCPUs (AMD EPYC).", "VASP, r²SCAN ΔSCF core-level binding energy from a ground state and a core-hole run, 3 runs: from 77 s (27 atoms, 4×4×4 k-mesh) to 5.4 min (45 atoms, 75 k-points) on 16 vCPUs, summing to 9.2 min.", "Together these used 2.7 vCPU-hours.", "Its runs, timed or not, include those on its reference."]}}